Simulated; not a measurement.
{"formula": "CaAlO(BO3)", "space_group": "Ccc2", "property": "infrared spectrum", "method": {"name": "r²SCAN, from the harmonic vibrations at Γ and the Born charges", "program": "dft", "known_error": "In our tests of r²SCAN on 200 measured infrared and Raman lines of 41 crystals, half of the frequencies were within 1.6% and nine in ten within 7%, soft ones worst, but no intensity was compared with a measurement."}, "notes": ["By symmetry, the optical modes are 21A2, seen in Raman spectra alone; and 20A1 + 20B1 + 20B2, seen in both Raman and infrared spectra.", "Only a few kinds of bond are examined in naming a mode's motion, so it may also stretch others.", "The lines are at their harmonic, transverse frequencies. Stability away from Γ wasn't calculated. Intensities are areas, averaged over directions and for a mole of the formula as it's written. A relative one has the largest as 100, and is null where symmetry forbids the line. Brackets give the direction of the field that is absorbed. Only the main shares of the kinetic energy are given.", "The remaining notes are on the crystal's structure and ground state.", "The gap in r²SCAN is typically 20 to 30% too narrow, by our tests."], "structure": {"cell": {"a": 8.259, "b": 15.232, "c": 5.751}, "sites": [["Ca", "8d", 0.1426, 0.093, 0], ["Al", "8d", 0.0136, 0.294, 0.2713], ["B", "8d", 0.2368, 0.39, 0.5342], ["O", "8d", 0.0316, 0.2332, 0.018], ["O", "8d", 0.131, 0.0579, 0.5632], ["O", "8d", 0.1511, 0.3671, 0.7316], ["O", "8d", 0.1881, 0.3611, 0.3169]], "relaxed_in": "r²SCAN", "starting_structure": "a measured one from the Crystallography Open Database"}, "values": {"infrared_active_lines": 60, "strongest_line_cm-1": 1248, "its_intensity_km_per_mol": 1014, "total_intensity_km_per_mol": 4937, "highest_polar_longitudinal_frequency_cm-1": 1389, "lines": [{"frequency_cm-1": 83, "symmetry": "A2", "relative_intensity": null, "raman_active": true, "kinetic_energy": "O 71%, Ca 16%", "motion": "shifts BO₃ groups"}, {"frequency_cm-1": 89, "symmetry": "B2 (∥ b)", "relative_intensity": 0, "raman_active": true, "kinetic_energy": "O 44%, Ca 25%, Al 23%"}, {"frequency_cm-1": 105, "symmetry": "A1 (∥ c)", "relative_intensity": 3, "raman_active": true, "kinetic_energy": "O 73%, Al 16%"}, {"frequency_cm-1": 120, "symmetry": "A2", "relative_intensity": null, "raman_active": true, "kinetic_energy": "O 47%, Al 29%, Ca 17%"}, {"frequency_cm-1": 129, "symmetry": "A1 (∥ c)", "relative_intensity": 0, "raman_active": true, "kinetic_energy": "O 54%, Al 28%"}, {"frequency_cm-1": 130, "symmetry": "B1 (∥ a)", "relative_intensity": 0, "raman_active": true, "kinetic_energy": "O 80%"}, {"frequency_cm-1": 138, "symmetry": "B2 (∥ b)", "relative_intensity": 0, "raman_active": true, "kinetic_energy": "O 68%, Ca 22%", "motion": "turns BO₃ groups"}, {"frequency_cm-1": 142, "symmetry": "B1 (∥ a)", "relative_intensity": 0, "raman_active": true, "kinetic_energy": "Ca 62%, O 29%"}, {"frequency_cm-1": 166, "symmetry": "B1 (∥ a)", "relative_intensity": 0, "raman_active": true, "kinetic_energy": "O 77%", "motion": "shifts BO₃ groups"}, {"frequency_cm-1": 168, "symmetry": "A2", "relative_intensity": null, "raman_active": true, "kinetic_energy": "Ca 59%, O 33%"}, {"frequency_cm-1": 169, "symmetry": "A1 (∥ c)", "relative_intensity": 7, "raman_active": true, "kinetic_energy": "Ca 53%, O 30%, Al 17%"}, {"frequency_cm-1": 172, "symmetry": "B2 (∥ b)", "relative_intensity": 0, "raman_active": true, "kinetic_energy": "Ca 45%, O 40%, Al 15%"}, {"frequency_cm-1": 181, "symmetry": "A2", "relative_intensity": null, "raman_active": true, "kinetic_energy": "O 66%, Al 20%", "motion": "turns BO₃ groups"}, {"frequency_cm-1": 187, "symmetry": "B1 (∥ a)", "relative_intensity": 0, "raman_active": true, "kinetic_energy": "Ca 70%, O 25%"}, {"frequency_cm-1": 193, "symmetry": "A2", "relative_intensity": null, "raman_active": true, "kinetic_energy": "Ca 64%, O 34%"}, {"frequency_cm-1": 201, "symmetry": "B2 (∥ b)", "relative_intensity": 3, "raman_active": true, "kinetic_energy": "Ca 59%, O 32%"}, {"frequency_cm-1": 210, "symmetry": "B2 (∥ b)", "relative_intensity": 1, "raman_active": true, "kinetic_energy": "O 71%, Al 22%"}, {"frequency_cm-1": 216, "symmetry": "A1 (∥ c)", "relative_intensity": 0, "raman_active": true, "kinetic_energy": "Ca 56%, O 33%"}, {"frequency_cm-1": 226, "symmetry": "A1 (∥ c)", "relative_intensity": 2, "raman_active": true, "kinetic_energy": "O 73%"}, {"frequency_cm-1": 231, "symmetry": "B1 (∥ a)", "relative_intensity": 1, "raman_active": true, "kinetic_energy": "O 85%", "motion": "turns BO₃ groups"}, {"frequency_cm-1": 235, "symmetry": "A2", "relative_intensity": null, "raman_active": true, "kinetic_energy": "O 54%, Ca 39%"}, {"frequency_cm-1": 238, "symmetry": "B2 (∥ b)", "relative_intensity": 7, "raman_active": true, "kinetic_energy": "Ca 52%, O 45%"}, {"frequency_cm-1": 245, "symmetry": "A2", "relative_intensity": null, "raman_active": true, "kinetic_energy": "O 52%, Ca 42%"}, {"frequency_cm-1": 249, "symmetry": "B1 (∥ a)", "relative_intensity": 13, "raman_active": true, "kinetic_energy": "Ca 59%, O 35%"}, {"frequency_cm-1": 253, "symmetry": "B2 (∥ b)", "relative_intensity": 0, "raman_active": true, "kinetic_energy": "O 73%, Ca 18%"}, {"frequency_cm-1": 257, "symmetry": "A1 (∥ c)", "relative_intensity": 0, "raman_active": true, "kinetic_energy": "O 66%, Ca 22%"}, {"frequency_cm-1": 271, "symmetry": "A1 (∥ c)", "relative_intensity": 0, "raman_active": true, "kinetic_energy": "Ca 54%, O 38%"}, {"frequency_cm-1": 292, "symmetry": "A2", "relative_intensity": null, "raman_active": true, "kinetic_energy": "O 80%", "motion": "turns BO₃ groups"}, {"frequency_cm-1": 294, "symmetry": "B2 (∥ b)", "relative_intensity": 1, "raman_active": true, "kinetic_energy": "O 65%, Al 15%", "motion": "shifts BO₃ groups"}, {"frequency_cm-1": 294, "symmetry": "A1 (∥ c)", "relative_intensity": 0, "raman_active": true, "kinetic_energy": "O 75%, Ca 18%"}, {"frequency_cm-1": 309, "symmetry": "B1 (∥ a)", "relative_intensity": 0, "raman_active": true, "kinetic_energy": "O 63%, Ca 21%"}, {"frequency_cm-1": 313, "symmetry": "B2 (∥ b)", "relative_intensity": 0, "raman_active": true, "kinetic_energy": "O 60%, Al 22%"}, {"frequency_cm-1": 321, "symmetry": "A1 (∥ c)", "relative_intensity": 21, "raman_active": true, "kinetic_energy": "O 63%, Al 19%"}, {"frequency_cm-1": 324, "symmetry": "A2", "relative_intensity": null, "raman_active": true, "kinetic_energy": "O 70%, Al 17%", "motion": "turns BO₃ groups"}, {"frequency_cm-1": 324, "symmetry": "B1 (∥ a)", "relative_intensity": 7, "raman_active": true, "kinetic_energy": "O 67%, Ca 18%"}, {"frequency_cm-1": 344, "symmetry": "A1 (∥ c)", "relative_intensity": 0, "raman_active": true, "kinetic_energy": "O 71%, Ca 17%"}, {"frequency_cm-1": 353, "symmetry": "B1 (∥ a)", "relative_intensity": 0, "raman_active": true, "kinetic_energy": "O 70%"}, {"frequency_cm-1": 354, "symmetry": "B2 (∥ b)", "relative_intensity": 15, "raman_active": true, "kinetic_energy": "O 72%, Ca 24%"}, {"frequency_cm-1": 401, "symmetry": "A2", "relative_intensity": null, "raman_active": true, "kinetic_energy": "O 71%"}, {"frequency_cm-1": 401, "symmetry": "B1 (∥ a)", "relative_intensity": 0, "raman_active": true, "kinetic_energy": "O 58%, Al 36%"}, {"frequency_cm-1": 417, "symmetry": "A2", "relative_intensity": null, "raman_active": true, "kinetic_energy": "O 59%, Al 33%"}, {"frequency_cm-1": 419, "symmetry": "A1 (∥ c)", "relative_intensity": 3, "raman_active": true, "kinetic_energy": "Al 48%, O 47%"}, {"frequency_cm-1": 422, "symmetry": "B2 (∥ b)", "relative_intensity": 0, "raman_active": true, "kinetic_energy": "O 53%, Al 43%"}, {"frequency_cm-1": 424, "symmetry": "B1 (∥ a)", "relative_intensity": 0, "raman_active": true, "kinetic_energy": "O 66%, Al 28%"}, {"frequency_cm-1": 441, "symmetry": "A2", "relative_intensity": null, "raman_active": true, "kinetic_energy": "O 64%, Al 28%"}, {"frequency_cm-1": 485, "symmetry": "B2 (∥ b)", "relative_intensity": 2, "raman_active": true, "kinetic_energy": "O 68%, B 17%"}, {"frequency_cm-1": 503, "symmetry": "A1 (∥ c)", "relative_intensity": 0, "raman_active": true, "kinetic_energy": "O 69%, B 21%"}, {"frequency_cm-1": 555, "symmetry": "B1 (∥ a)", "relative_intensity": 34, "raman_active": true, "kinetic_energy": "Al 51%, O 40%"}, {"frequency_cm-1": 590, "symmetry": "A2", "relative_intensity": null, "raman_active": true, "kinetic_energy": "Al 52%, O 40%"}, {"frequency_cm-1": 652, "symmetry": "B2 (∥ b)", "relative_intensity": 0, "raman_active": true, "kinetic_energy": "O 98%", "motion": "bends BO₃ groups"}, {"frequency_cm-1": 656, "symmetry": "A1 (∥ c)", "relative_intensity": 0, "raman_active": true, "kinetic_energy": "O 93%", "motion": "bends BO₃ groups"}, {"frequency_cm-1": 669, "symmetry": "A2", "relative_intensity": null, "raman_active": true, "kinetic_energy": "O 89%", "motion": "bends BO₃ groups"}, {"frequency_cm-1": 675, "symmetry": "B1 (∥ a)", "relative_intensity": 13, "raman_active": true, "kinetic_energy": "O 89%", "motion": "bends BO₃ groups"}, {"frequency_cm-1": 687, "symmetry": "A1 (∥ c)", "relative_intensity": 0, "raman_active": true, "kinetic_energy": "O 50%, Al 29%, B 20%", "motion": "stretches Al–O"}, {"frequency_cm-1": 706, "symmetry": "B2 (∥ b)", "relative_intensity": 34, "raman_active": true, "kinetic_energy": "B 62%, O 29%", "motion": "bends BO₃ groups"}, {"frequency_cm-1": 713, "symmetry": "B1 (∥ a)", "relative_intensity": 2, "raman_active": true, "kinetic_energy": "B 70%, O 24%", "motion": "bends BO₃ groups"}, {"frequency_cm-1": 718, "symmetry": "A2", "relative_intensity": null, "raman_active": true, "kinetic_energy": "B 74%, O 25%", "motion": "bends BO₃ groups"}, {"frequency_cm-1": 739, "symmetry": "A2", "relative_intensity": null, "raman_active": true, "kinetic_energy": "O 83%", "motion": "bends BO₃ groups"}, {"frequency_cm-1": 743, "symmetry": "B2 (∥ b)", "relative_intensity": 14, "raman_active": true, "kinetic_energy": "O 55%, Al 30%", "motion": "stretches Al–O"}, {"frequency_cm-1": 744, "symmetry": "B1 (∥ a)", "relative_intensity": 0, "raman_active": true, "kinetic_energy": "O 83%", "motion": "bends BO₃ groups"}, {"frequency_cm-1": 745, "symmetry": "A1 (∥ c)", "relative_intensity": 0, "raman_active": true, "kinetic_energy": "B 52%, O 34%", "motion": "bends BO₃ groups"}, {"frequency_cm-1": 758, "symmetry": "B1 (∥ a)", "relative_intensity": 2, "raman_active": true, "kinetic_energy": "Al 63%, O 32%", "motion": "stretches Al–O"}, {"frequency_cm-1": 765, "symmetry": "A1 (∥ c)", "relative_intensity": 0, "raman_active": true, "kinetic_energy": "O 72%, Al 21%", "motion": "bends BO₃ groups"}, {"frequency_cm-1": 766, "symmetry": "B2 (∥ b)", "relative_intensity": 3, "raman_active": true, "kinetic_energy": "O 72%, Al 22%", "motion": "bends BO₃ groups"}, {"frequency_cm-1": 770, "symmetry": "A2", "relative_intensity": null, "raman_active": true, "kinetic_energy": "Al 65%, O 33%", "motion": "stretches Al–O"}, {"frequency_cm-1": 819, "symmetry": "B1 (∥ a)", "relative_intensity": 0, "raman_active": true, "kinetic_energy": "O 82%, Al 18%", "motion": "stretches Al–O"}, {"frequency_cm-1": 825, "symmetry": "A2", "relative_intensity": null, "raman_active": true, "kinetic_energy": "O 82%, Al 18%", "motion": "stretches Al–O"}, {"frequency_cm-1": 832, "symmetry": "B2 (∥ b)", "relative_intensity": 0, "raman_active": true, "kinetic_energy": "O 63%, Al 37%", "motion": "stretches Al–O"}, {"frequency_cm-1": 832, "symmetry": "A1 (∥ c)", "relative_intensity": 50, "raman_active": true, "kinetic_energy": "O 63%, Al 37%", "motion": "stretches Al–O"}, {"frequency_cm-1": 994, "symmetry": "B1 (∥ a)", "relative_intensity": 8, "raman_active": true, "kinetic_energy": "O 95%", "motion": "stretches B–O symmetrically"}, {"frequency_cm-1": 995, "symmetry": "A1 (∥ c)", "relative_intensity": 0, "raman_active": true, "kinetic_energy": "O 96%", "motion": "stretches B–O symmetrically"}, {"frequency_cm-1": 997, "symmetry": "A2", "relative_intensity": null, "raman_active": true, "kinetic_energy": "O 94%", "motion": "stretches B–O symmetrically"}, {"frequency_cm-1": 997, "symmetry": "B2 (∥ b)", "relative_intensity": 4, "raman_active": true, "kinetic_energy": "O 95%", "motion": "stretches B–O symmetrically"}, {"frequency_cm-1": 1244, "symmetry": "B2 (∥ b)", "relative_intensity": 0, "raman_active": true, "kinetic_energy": "B 73%, O 27%", "motion": "stretches B–O antisymmetrically"}, {"frequency_cm-1": 1248, "symmetry": "A1 (∥ c)", "relative_intensity": 100, "raman_active": true, "kinetic_energy": "B 73%, O 26%", "motion": "stretches B–O antisymmetrically"}, {"frequency_cm-1": 1274, "symmetry": "B1 (∥ a)", "relative_intensity": 13, "raman_active": true, "kinetic_energy": "B 71%, O 29%", "motion": "stretches B–O antisymmetrically"}, {"frequency_cm-1": 1287, "symmetry": "A2", "relative_intensity": null, "raman_active": true, "kinetic_energy": "B 71%, O 29%", "motion": "stretches B–O antisymmetrically"}, {"frequency_cm-1": 1312, "symmetry": "B1 (∥ a)", "relative_intensity": 69, "raman_active": true, "kinetic_energy": "B 75%, O 25%", "motion": "stretches B–O antisymmetrically"}, {"frequency_cm-1": 1336, "symmetry": "A2", "relative_intensity": null, "raman_active": true, "kinetic_energy": "B 73%, O 27%", "motion": "stretches B–O antisymmetrically"}, {"frequency_cm-1": 1336, "symmetry": "B2 (∥ b)", "relative_intensity": 45, "raman_active": true, "kinetic_energy": "B 74%, O 26%", "motion": "stretches B–O antisymmetrically"}, {"frequency_cm-1": 1383, "symmetry": "A1 (∥ c)", "relative_intensity": 2, "raman_active": true, "kinetic_energy": "B 71%, O 29%", "motion": "stretches B–O antisymmetrically"}]}, "ground_state": {"method": "r²SCAN", "program": "dft", "energy_above_hull_meV_per_atom": 10, "magnetic_order": "none"}, "notes_on_the_results": {"notes": ["The Born charges, as means over directions and each element's atoms, are 2.34 for Ca, 2.57 for Al, 2.02 for B and −1.73 for O. A line's dipole needn't follow from the mean Born charges, since their principal values run from 0.62 to 2.87 for B and from −2.62 to −0.83 for O."]}, "run_times": {"this_property": ["r²SCAN DFPT Γ-point phonons, permittivity and Born charges with their ground state (28 atoms, 24 k-points, further k-points of its own for the field's response): 74 s on 16 vCPUs (AMD EPYC)."]}}